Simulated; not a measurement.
{"material": "amorphous SiO₂/largely crystalline HfO₂ with an oxide layer of Po", "family": "dipole layers between amorphous silica and largely crystalline hafnia", "design": {"dopant": "Po", "codopant": null, "share": 50}, "added_cations_1e14_per_cm2": {"Po": 7.26}, "method": "Learned potentials made this structure. NEP89 quenched the two films, and PET-MAD relaxed them, and then, with every mass set to 25 u, melted the middle of the stack at 5000 K, held it at 3200 K for 4.5 ps, cooled it to 1400 K in 9 ps and then to 100 K, and relaxed it. r²SCAN at 500 eV (PAW, Γ point, dipole correction) then relaxed it for up to 12 steps, towards 0.12 eV/Å. Atoms tagged 0 stayed where the potentials put them, and those tagged 2 moved as one body. The undoped stacks' and crystalline oxides' values were calculated beforehand in the DFT code, with the same PAW files. A threshold shift is the vacuum step of a blank, which is the same stack with a layer of HfO₂, less this stack's.", "check_against_measurements": "This method missed its check: for six elements, differences between mean shifts were 0.32 V off, where 0.25 was allowed and predicting no change gives 0.44. That supports a large change's direction, and not its size. The other quantities are unchecked. No measured shift was compared for Po.", "limits": "There is no silicon channel, gate metal or fixed charge, and the layer was put at the interface by hand. The potentials have no explicit long-range electrostatics. PET-MAD's energies favour large dipoles more than r²SCAN's do, so it probably exaggerates differences between layers. The slab's free faces can set its gap. The melt's height is fixed by an assumed volume for each oxide, which the added thickness mostly repeats.", "note": "This is one small glass. Its step scatters from glass to glass by 0.6 to 1.2 V, depending on the layer, so only the mean of many is a prediction. A state's shares are as the DFT code divides it among the atoms, and another division would give other shares.", "zero_of_the_shifts": "The blank only adds HfO₂ to HfO₂, which should shift nothing, yet its vacuum step lies 0.26 ± 0.05 V from that of the stack with no layer, for an unknown cause. So the zero of these shifts is unsure by about that much, and those from the blank were mostly more negative than the measured ones.", "threshold_shift_of_all_cells_V": {"mean": -0.785, "standard_error": 0.059, "cells": 126, "mean_from_the_stack_with_no_layer": -0.517}, "r2SCAN": {"vacuum_step_hafnia_less_silica_eV": -2.012, "slab_gap_eV": 0.987, "highest_filled_state_shares": {"O": 0.39, "Si": 0.0, "Hf": 0.02, "Po": 0.59}, "lowest_empty_state_shares": {"O": 0.45, "Si": 0.02, "Hf": 0.03, "Po": 0.5}, "threshold_shift_V": 0.013, "largest_force_left_eV_per_angstrom": 0.919, "dopants": {"Po": {"effective_coordination_number": 3.62, "oxygen_bond_angstrom": 2.109, "share_of_its_oxygens_on_Si": 0.37, "share_of_its_oxygens_on_Hf": 0.48}}, "Si_O_Si_bridges": 42, "oxygens_on_one_Si": 12, "O_O_bonds": 1}, "HSE06_on_that_structure": {"vacuum_step_hafnia_less_silica_eV": -2.179, "slab_gap_eV": 1.401}, "structure_from_the_learned_potentials": {"cell_angstrom": [10.5, 10.5, 30.0], "elements": "O O O O Si O O Si O O O Si O O Si O O Si O O O O O O O O O O Si O Si O Si O O Si O Si O O O O Si O Si O O Si O O Si Si Si O O Si O O O O O Si Si O Si Si O Si Si Si O O O O O O O O O O O Hf Hf O Hf Hf O O O O O O O O O O O O O Hf O Hf O Hf O O O Hf O O O O Hf O O O O O Hf O Hf O Hf Hf Hf Hf Hf Hf Hf Hf O O O Hf Hf O O Hf O O O Hf O Hf O O O Po O Po O Po O O O O O O Po Po O Po O O Po Po O O", "tags": "101111010100111100110011010010011000100010010101010101110000000101001001112111112221212111222121222222121211122211112212112111112122122222221112111111111111111111111111", "positions_angstrom": [[1.172, 2.05, 10.025], [8.316, 8.392, 5.665], [8.101, 2.213, 12.333], [1.223, 0.429, 12.344], [3.109, 10.405, 15.709], [8.367, 4.732, 12.418], [6.318, 6.711, 5.486], [4.875, 3.574, 10.434], [1.421, 1.264, 5.74], [6.568, 0.539, 10.613], [6.534, 1.057, 6.165], [5.37, 5.598, 6.178], [4.218, 9.903, 10.495], [4.333, 4.841, 9.601], [9.222, 8.758, 13.073], [3.418, 0.84, 14.428], [9.181, 1.003, 5.806], [1.27, 0.757, 9.037], [8.012, 9.756, 12.569], [9.362, 0.681, 10.683], [0.269, 9.429, 5.941], [5.67, 9.144, 5.973], [8.959, 7.149, 13.04], [3.563, 7.393, 9.56], [2.613, 5.385, 7.781], [6.794, 6.691, 11.848], [7.86, 4.992, 8.342], [8.038, 2.604, 7.523], [5.692, 7.076, 12.992], [3.978, 0.631, 5.941], [2.709, 4.539, 6.397], [9.078, 6.171, 10.358], [3.729, 8.388, 10.865], [3.137, 3.019, 6.694], [5.168, 0.045, 8.238], [8.206, 8.943, 8.565], [1.228, 9.88, 9.856], [0.126, 0.5, 6.324], [1.202, 4.577, 5.804], [2.591, 0.856, 8.11], [3.772, 8.927, 15.418], [9.595, 8.329, 7.986], [6.825, 8.054, 6.247], [4.651, 7.826, 12.039], [2.78, 1.459, 6.609], [4.666, 2.088, 9.794], [8.992, 4.563, 6.003], [8.345, 6.259, 11.834], [10.44, 6.802, 6.012], [5.422, 2.776, 14.959], [10.389, 5.257, 6.485], [1.152, 9.563, 11.444], [3.793, 6.082, 8.622], [10.332, 8.818, 11.914], [9.096, 3.616, 10.204], [7.988, 10.362, 11.053], [3.939, 5.173, 5.509], [8.042, 10.459, 7.999], [7.034, 8.044, 7.876], [0.086, 0.824, 7.936], [4.993, 6.322, 7.578], [9.786, 8.22, 6.371], [7.77, 4.099, 6.993], [8.087, 8.996, 10.149], [9.235, 4.966, 9.212], [5.15, 0.529, 9.772], [6.305, 4.276, 6.334], [5.329, 0.082, 6.615], [7.905, 3.499, 11.422], [7.97, 1.132, 6.888], [10.423, 5.112, 8.12], [2.34, 8.523, 11.674], [10.105, 7.016, 20.798], [10.273, 8.906, 18.778], [5.819, 6.963, 24.46], [9.663, 3.323, 16.961], [7.244, 5.27, 18.644], [4.675, 3.413, 20.868], [4.827, 1.745, 18.934], [1.852, 4.708, 18.403], [8.582, 1.711, 22.697], [1.862, 8.708, 24.086], [4.448, 10.46, 22.987], [7.223, 3.396, 20.383], [9.696, 3.461, 22.987], [6.016, 5.135, 20.365], [5.86, 5.206, 22.504], [2.437, 8.774, 18.674], [3.84, 0.425, 17.06], [4.592, 6.853, 16.962], [8.261, 6.957, 24.512], [3.009, 10.459, 24.511], [3.333, 5.21, 22.698], [2.24, 1.67, 18.872], [0.568, 6.961, 24.458], [7.282, 1.405, 18.523], [5.819, 3.459, 24.462], [0.611, 8.707, 22.501], [3.01, 3.459, 24.514], [1.861, 5.209, 24.086], [8.26, 10.458, 24.51], [7.114, 8.708, 24.087], [7.631, 8.714, 18.894], [1.862, 1.707, 24.086], [7.054, 3.346, 16.9], [0.61, 5.21, 22.5], [10.051, 10.364, 20.835], [1.007, 8.665, 20.327], [4.806, 7.103, 20.744], [3.332, 1.71, 22.698], [8.584, 8.708, 22.697], [8.581, 5.21, 22.696], [5.679, 1.914, 16.959], [4.764, 10.444, 20.817], [9.66, 4.74, 19.537], [5.126, 5.804, 13.794], [8.26, 3.461, 24.514], [5.86, 1.701, 22.504], [3.775, 7.174, 18.914], [0.609, 1.7, 22.502], [3.504, 10.483, 19.109], [7.308, 6.864, 20.653], [7.112, 1.707, 24.088], [6.216, 8.766, 20.419], [0.909, 1.548, 20.397], [0.938, 5.217, 20.291], [3.418, 3.391, 19.143], [8.314, 3.32, 18.533], [4.447, 3.46, 22.99], [6.178, 1.648, 20.438], [3.01, 6.959, 24.512], [5.86, 8.707, 22.504], [1.758, 3.437, 20.688], [9.698, 10.46, 22.985], [7.112, 5.209, 24.088], [3.332, 8.709, 22.697], [0.569, 3.461, 24.456], [4.448, 6.961, 22.987], [5.82, 10.46, 24.46], [0.568, 10.459, 24.458], [2.116, 6.846, 20.206], [8.802, 10.472, 19.128], [0.104, 3.185, 14.403], [9.698, 6.96, 22.985], [1.496, 10.398, 15.898], [6.253, 8.126, 14.157], [9.228, 10.471, 17.043], [5.24, 1.32, 13.606], [9.729, 1.918, 19.361], [10.499, 9.1, 16.427], [4.08, 3.65, 11.887], [0.038, 2.001, 11.752], [6.069, 0.307, 15.641], [9.625, 9.227, 14.544], [2.091, 10.378, 20.639], [0.035, 5.448, 15.86], [7.347, 10.497, 20.68], [6.474, 3.745, 10.739], [8.677, 6.774, 19.12], [4.773, 5.029, 15.757], [2.794, 5.149, 15.357], [5.702, 8.718, 16.054], [3.814, 2.328, 12.401], [4.44, 5.206, 19.105], [1.4, 3.935, 16.355], [9.026, 4.132, 15.163], [4.079, 3.327, 17.157], [4.968, 8.868, 18.785]]}, "structure_after_r2SCAN": {"cell_angstrom": [10.5, 10.5, 30.0], "elements": "O O O O Si O O Si O O O Si O O Si O O Si O O O O O O O O O O Si O Si O Si O O Si O Si O O O O Si O Si O O Si O O Si Si Si O O Si O O O O O Si Si O Si Si O Si Si Si O O O O O O O O O O O Hf Hf O Hf Hf O O O O O O O O O O O O O Hf O Hf O Hf O O O Hf O O O O Hf O O O O O Hf O Hf O Hf Hf Hf Hf Hf Hf Hf Hf O O O Hf Hf O O Hf O O O Hf O Hf O O O Po O Po O Po O O O O O O Po Po O Po O O Po Po O O", "tags": "101111010100111100110011010010011000100010010101010101110000000101001001112111112221212111222121222222121211122211112212112111112122122222221112111111111111111111111111", "positions_angstrom": [[1.212, 2.026, 10.05], [8.316, 8.392, 5.665], [8.089, 2.11, 12.141], [1.104, 0.33, 12.351], [3.232, 9.947, 15.476], [8.268, 4.682, 12.326], [6.318, 6.711, 5.486], [4.886, 3.545, 10.384], [1.421, 1.264, 5.74], [6.536, 0.554, 10.601], [6.534, 1.057, 6.165], [5.37, 5.598, 6.178], [4.226, 9.9, 10.522], [4.282, 4.862, 9.666], [9.233, 8.701, 12.91], [3.529, 0.425, 14.214], [9.181, 1.003, 5.806], [1.27, 0.757, 9.037], [8.074, 9.805, 12.512], [9.392, 0.66, 10.576], [0.269, 9.429, 5.941], [5.67, 9.144, 5.973], [8.882, 7.117, 12.949], [3.484, 7.443, 9.456], [2.613, 5.385, 7.781], [6.802, 6.667, 11.57], [7.86, 4.992, 8.342], [8.038, 2.604, 7.523], [5.74, 6.987, 12.764], [3.978, 0.631, 5.941], [2.709, 4.539, 6.397], [9.152, 6.162, 10.332], [3.681, 8.374, 10.802], [3.137, 3.019, 6.694], [5.168, 0.045, 8.238], [8.206, 8.943, 8.565], [1.271, 9.861, 9.818], [0.126, 0.5, 6.324], [1.202, 4.577, 5.804], [2.591, 0.856, 8.11], [3.885, 8.485, 15.147], [9.595, 8.329, 7.986], [6.825, 8.054, 6.247], [4.578, 7.61, 11.871], [2.78, 1.459, 6.609], [4.645, 2.096, 9.679], [8.992, 4.563, 6.003], [8.33, 6.203, 11.746], [10.44, 6.802, 6.012], [5.652, 2.319, 14.686], [10.389, 5.257, 6.485], [1.117, 9.512, 11.388], [3.793, 6.082, 8.622], [10.288, 8.692, 11.694], [9.128, 3.603, 10.156], [8.004, 10.423, 10.996], [3.939, 5.173, 5.509], [8.042, 10.459, 7.999], [7.034, 8.044, 7.876], [0.086, 0.824, 7.936], [4.993, 6.322, 7.578], [9.786, 8.22, 6.371], [7.77, 4.099, 6.993], [8.023, 9.013, 10.135], [9.235, 4.966, 9.212], [5.122, 0.536, 9.756], [6.305, 4.276, 6.334], [5.329, 0.082, 6.615], [7.892, 3.447, 11.309], [7.97, 1.132, 6.888], [10.423, 5.112, 8.12], [2.334, 8.516, 11.673], [10.342, 6.56, 20.475], [10.501, 8.436, 18.466], [6.098, 6.486, 24.149], [9.798, 2.993, 16.597], [7.646, 4.753, 18.396], [4.946, 2.934, 20.562], [5.084, 1.27, 18.626], [2.518, 4.757, 18.414], [8.86, 1.234, 22.387], [2.14, 8.231, 23.776], [4.727, 9.982, 22.676], [7.551, 2.888, 20.144], [9.974, 2.984, 22.676], [6.403, 4.652, 20.076], [6.139, 4.729, 22.193], [2.644, 8.252, 18.427], [4.045, -0.056, 16.787], [4.487, 6.334, 16.663], [8.54, 6.48, 24.202], [3.288, 9.982, 24.2], [3.612, 4.732, 22.388], [2.538, 1.239, 18.591], [0.847, 6.484, 24.148], [7.54, 0.988, 18.229], [6.098, 2.982, 24.151], [0.89, 8.23, 22.191], [3.288, 2.982, 24.204], [2.14, 4.732, 23.776], [8.539, 9.981, 24.2], [7.392, 8.231, 23.777], [7.866, 8.234, 18.545], [2.141, 1.23, 23.776], [7.251, 2.934, 16.624], [0.889, 4.732, 22.19], [10.303, 9.905, 20.536], [1.244, 8.242, 20.035], [5.07, 6.563, 20.478], [3.611, 1.233, 22.387], [8.862, 8.231, 22.387], [8.86, 4.733, 22.386], [5.887, 1.485, 16.687], [5.017, 9.959, 20.499], [10.051, 4.272, 19.196], [5.387, 5.718, 13.674], [8.539, 2.983, 24.203], [6.138, 1.224, 22.194], [3.868, 6.496, 18.708], [0.888, 1.223, 22.192], [3.746, 9.97, 18.811], [7.607, 6.418, 20.327], [7.391, 1.23, 23.778], [6.439, 8.24, 20.061], [1.197, 1.116, 20.066], [1.261, 4.83, 20.046], [3.692, 3.018, 18.823], [8.656, 2.858, 18.238], [4.726, 2.983, 22.68], [6.429, 1.184, 20.112], [3.288, 6.482, 24.201], [6.139, 8.23, 22.193], [1.996, 2.992, 20.356], [9.977, 9.983, 22.674], [7.391, 4.732, 23.778], [3.611, 8.232, 22.386], [0.848, 2.984, 24.146], [4.726, 6.484, 22.677], [6.098, 9.983, 24.149], [0.847, 9.982, 24.148], [2.398, 6.527, 20.264], [9.026, 9.99, 18.825], [0.284, 3.227, 13.959], [9.977, 6.483, 22.674], [1.643, 9.941, 15.755], [6.288, 8.142, 13.805], [9.43, 10.047, 16.786], [5.309, 0.898, 13.367], [10.016, 1.437, 19.031], [10.636, 8.665, 16.11], [4.248, 3.422, 11.932], [0.019, 1.992, 11.747], [6.283, -0.187, 15.506], [9.824, 9.132, 14.319], [2.346, 9.939, 20.344], [0.174, 5.296, 15.795], [7.571, 10.003, 20.354], [6.491, 3.712, 10.576], [8.975, 6.305, 18.776], [4.785, 4.654, 15.447], [2.964, 4.686, 14.73], [5.815, 8.301, 15.8], [3.941, 2.04, 12.217], [4.998, 4.692, 18.738], [1.31, 3.71, 15.669], [8.617, 3.932, 15.097], [4.297, 2.909, 16.861], [5.151, 8.286, 18.478]]}, "run_times": ["melt and quench of 2 cells with the learned potential PET-MAD, 64 runs (168 atoms): 2,073 to 5,626 s each on 4 vCPUs (AMD EPYC, Intel Xeon).", "r²SCAN relaxation, 128 runs (168 atoms): 518 to 2,267 s each on 16 vCPUs (AMD EPYC, Intel Xeon).", "HSE06 single point, 4 runs (168 atoms): 678 to 897 s each on 16 vCPUs (AMD EPYC)."]}